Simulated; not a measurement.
{"formula": "Mg2ScS3", "space_group": "P-3m1", "property": "relaxed structure and formation energy", "method": {"name": "r²SCAN", "program": "dft", "known_error": "On compounds other than oxides and halides in our tests, it missed measured formation enthalpies by 0.06 eV per atom and volumes by 1.6% on average. Its competing phases and elements may have used any of our builds. Put on one zero, their energies agreed within 0.13 meV per atom in nine of ten, but about one magnetic run in fifty ended in another state."}, "notes": ["A learned potential took the relaxation's first steps, and DFT finished it. No distortion of lower symmetry was looked for, except any that an order of spins or orbitals brings, so the crystal may be unstable against one.", "The hull is built from a list of measured and predicted phases of these elements, in the same method. Most of those were relaxed by a learned potential and then loosely by DFT, which in a few left the potential's cell as it was.", "In our tests the cohesive energies of 22 transition metals missed by 0.4 eV per atom on average, and a compound carries its elements' errors in proportion.", "The states at the Fermi level are averaged over about 0.1 eV.", "A label such as S1 counts that element's sites, in the structure's order.", "The formation energy is relative to hcp Mg, hcp Sc (ferromagnetic in r²SCAN, unlike the real metal; the moments lower that metal by about 40 meV per Sc atom) and orthorhombic S₈.", "Our list of phases has no other structure of this formula, so none was compared."], "structure": {"cell": {"a": 3.653, "c": 9.166}, "sites": [["Mg", "2d", "1/3", "2/3", 0.3355], ["Sc", "1a", 0, 0, 0], ["S", "1b", 0, 0, 0.5], ["S", "2d", "1/3", "2/3", 0.8278]], "relaxed_in": "r²SCAN", "before_relaxation": {"source": "a calculated one from the Open Quantum Materials Database", "space_group": "P-3m1", "cell": {"a": 3.651, "c": 9.2}, "sites": [["Mg", "2d", "1/3", "2/3", 0.3359], ["Sc", "1a", 0, 0, 0], ["S", "1b", 0, 0, 0.5], ["S", "2d", "1/3", "2/3", 0.8274]]}}, "values": {"formation_energy_eV_per_atom": -1.764, "energy_above_hull_meV_per_atom": 62, "cohesive_energy_eV_per_atom": 4.48, "band_gap_eV": 0.0, "states_at_fermi_level_per_eV_per_atom": 0.26, "unenhanced_sommerfeld_coefficient_mJ_per_K2_per_mol_of_atoms": 0.6, "density_g_per_cm3": 2.97, "volume_Å3_per_atom": 17.65, "magnetic_order": "none", "dimensions_of_bonding": 3, "is_polar": false, "nearest_neighbours_Å": {"Mg–S": 2.59, "Sc–S": 2.63}, "neighbours": {"Mg": "6 S at 2.59 Å [MgS₆ octahedron]", "Sc": "6 S at 2.63 Å [ScS₆ octahedron]", "S1": "6 Mg at 2.59 Å", "S2": "3 Mg at 2.59 Å and 3 Sc at 2.63 Å"}, "shortest_distances_of_other_pairs_Å": {"Mg–Mg": 3.65, "Sc–Sc": 3.65, "Mg–Sc": 3.73}, "lowest_mixture_of_other_formulas": [{"formula": "MgS", "space_group": "Fm-3m", "share_of_atoms": 0.667, "formation_energy_eV_per_atom": -1.677, "structure_is_from": "the Materials Project"}, {"formula": "ScS", "space_group": "P6_3/mmc", "share_of_atoms": 0.333, "formation_energy_eV_per_atom": -2.123, "structure_is_by_analogy": true}], "energy_above_that_mixture_meV_per_atom": 62}, "notes_on_the_results": {"notes": ["Through its 6 S, Mg shares edges with 9 Mg and 3 Sc, and corners with 3 Mg (Mg–S–Mg 180°) and 3 Sc. Through its 6 S, Sc shares edges with 6 Mg and 6 Sc, and corners with 6 Mg.", "No lower state came from starting with parallel or opposed spins."]}, "run_times": {"relaxation_and_ground_state": ["The learned potential PET-MAD, first guess at the structure, which DFT may not use (6 atoms): 10 s on 4 vCPUs (AMD EPYC).", "r²SCAN single point, 7 runs: from 6 s (6 atoms, 400 k-points, light settings) to 11 s (12 atoms, 200 k-points, spin-polarised, light settings) on 4 vCPUs (AMD EPYC), summing to 62 s.", "r²SCAN single point, 2 runs (12 atoms, 200 k-points, spin-polarised, light settings): 8 to 10 s each on 16 vCPUs (AMD EPYC).", "r²SCAN relaxation (6 atoms, 400 k-points, 5 steps): 11 s on 4 vCPUs (AMD EPYC).", "r²SCAN single point with band energies (6 atoms, 605 k-points, bands at 202 k-points): 11 s on 4 vCPUs (AMD EPYC).", "Together these used 11 vCPU-minutes."]}}